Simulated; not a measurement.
{"formula": "AsCl3", "space_group": "P2_12_12_1", "property": "band gap", "method": {"name": "HSE06, without phonons or spin–orbit coupling, but for the values that name the coupling", "program": "dft", "known_error": "In our tests on crystals of molecules or rare-gas atoms, HSE06's gap was 2 to 4.6 eV narrower than our G₀W₀'s and 3.8 narrower than one measured band gap, though 0.3 above one edge of absorption."}, "notes": ["HSE06's band edges were sought on its k-mesh, at points where the ground state's bands lie at or near their edges, and where its own levels pointed to a narrower gap. So a place that symmetry doesn't fix is usually taken from those bands, and is only rough.", "Coordinates of k are in the reciprocal axes of the conventional cell."], "values": {"band_gap_eV": 4.9, "gap_type": "indirect", "valence_top_at": "near k = (0.4, 0.39, 0.06)", "conduction_bottom_at": "near k = (0, 0, 0.37)", "least_direct_gap_eV": 5.26, "least_direct_gap_at": "near k = (0.4, 0.39, 0.06)", "band_gap_with_spin_orbit_eV": 4.88}, "structure": {"cell": {"a": 4.123, "b": 9.389, "c": 11.315}, "sites": [["As", "4a", 0.0019, 0.1972, 0.2876], ["Cl", "4a", 0.2286, 0.7973, 0.6206], ["Cl", "4a", 0.2341, 0.6343, 0.8828], ["Cl", "4a", 0.2459, 0.9851, 0.8667]], "relaxed_in": "r²SCAN+rVV10", "starting_structure": "a measured one from the Crystallography Open Database"}, "ground_state": {"method": "r²SCAN+rVV10", "program": "dft", "energy_above_hull_meV_per_atom": 0, "band_gap_eV": 4.1, "magnetic_order": "none"}, "notes_on_the_results": {"notes": ["The gap with spin–orbit coupling is HSE06's, less the 0.02 eV that the coupling takes from the gap in r²SCAN on this structure.", "The remaining notes are on the crystal's structure and ground state.", "Its volume ends 5% smaller than in the measured structure from which it began. The calculation leaves out thermal and zero-point expansion."]}, "run_times": {"this_property": ["HSE06 single point with band energies (16 atoms, 12 k-points, bands at 8 k-points): 35 s on 16 vCPUs (AMD EPYC).", "r²SCAN single point, 2 runs (16 atoms): 12 s (24 k-points) and 27 s (84 k-points) on 4 vCPUs (AMD EPYC).", "r²SCAN single point with band energies, 2 runs (16 atoms, 24 k-points): 10 s (bands at 29 k-points) and 19 s (bands at 63 k-points) on 16 vCPUs (AMD EPYC).", "r²SCAN single point with band energies (16 atoms, 24 k-points, bands at 7 k-points): 17 s on 4 vCPUs (AMD EPYC).", "r²SCAN+SOC single point with band energies (16 atoms, 24 k-points, with a search for the band edges over many further k-points): 82 s on 16 vCPUs (AMD EPYC).", "Together these used 43 vCPU-minutes.", "Of these, the runs added for a study of the band edges with spin–orbit coupling (methods run: r²SCAN, r²SCAN+SOC) used 33 vCPU-minutes.", "A calculation may also rest on runs that weren't added for it."]}}